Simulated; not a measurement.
{"formula": "K4HgP2", "space_group": "R-3m", "property": "infrared spectrum", "method": {"name": "r²SCAN+rVV10, from the harmonic vibrations at Γ and the Born charges, with the response to a field in r²SCAN", "program": "dft", "known_error": "In our tests of r²SCAN on 200 measured infrared and Raman lines of 41 crystals, half of the frequencies were within 1.6% and nine in ten within 7%, soft ones worst, but no intensity was compared with a measurement."}, "notes": ["By symmetry, the optical modes are 3A1g + 3Eg, seen in Raman spectra alone; and 3A2u + 3Eu, seen in infrared spectra alone.", "Only a few kinds of bond are examined in naming a mode's motion, so it may also stretch others.", "The lines are at their harmonic, transverse frequencies. Stability away from Γ wasn't calculated. Intensities are areas, averaged over directions and for a mole of the formula as it's written. A relative one has the largest as 100, and is null where symmetry forbids the line. Brackets give the direction of the field that is absorbed. Only the main shares of the kinetic energy are given.", "The values leave out spin–orbit coupling.", "The remaining notes are on the crystal's structure and ground state.", "The gap in r²SCAN+rVV10 is typically 20 to 30% too narrow, by our tests."], "structure": {"cell": {"a": 5.606, "c": 26.972}, "sites": [["K", "6c", 0, 0, 0.2072], ["K", "6c", 0, 0, 0.3893], ["Hg", "3a", 0, 0, 0], ["P", "6c", 0, 0, 0.0885]], "relaxed_in": "r²SCAN+rVV10", "starting_structure": "a measured one from the Crystallography Open Database"}, "values": {"infrared_active_lines": 6, "strongest_line_cm-1": 330, "its_intensity_km_per_mol": 675, "total_intensity_km_per_mol": 1332, "highest_polar_longitudinal_frequency_cm-1": 365, "lines": [{"frequency_cm-1": 52, "symmetry": "Eg", "relative_intensity": null, "raman_active": true, "kinetic_energy": "K 61%, P 39%"}, {"frequency_cm-1": 71, "symmetry": "A2u (∥ c)", "relative_intensity": 7, "raman_active": false, "kinetic_energy": "K 77%, Hg 20%"}, {"frequency_cm-1": 71, "symmetry": "Eu (⊥ c)", "relative_intensity": 4, "raman_active": false, "kinetic_energy": "Hg 49%, K 44%"}, {"frequency_cm-1": 81, "symmetry": "A1g", "relative_intensity": null, "raman_active": true, "kinetic_energy": "K 100%"}, {"frequency_cm-1": 117, "symmetry": "A1g", "relative_intensity": null, "raman_active": true, "kinetic_energy": "K 100%"}, {"frequency_cm-1": 117, "symmetry": "Eu (⊥ c)", "relative_intensity": 0, "raman_active": false, "kinetic_energy": "K 95%"}, {"frequency_cm-1": 121, "symmetry": "A2u (∥ c)", "relative_intensity": 13, "raman_active": false, "kinetic_energy": "K 86%"}, {"frequency_cm-1": 124, "symmetry": "Eg", "relative_intensity": null, "raman_active": true, "kinetic_energy": "K 97%"}, {"frequency_cm-1": 157, "symmetry": "Eg", "relative_intensity": null, "raman_active": true, "kinetic_energy": "P 58%, K 42%", "motion": "turns HgP₂ groups"}, {"frequency_cm-1": 165, "symmetry": "Eu (⊥ c)", "relative_intensity": 73, "raman_active": false, "kinetic_energy": "P 75%, K 24%", "motion": "bends HgP₂ groups"}, {"frequency_cm-1": 330, "symmetry": "A2u (∥ c)", "relative_intensity": 100, "raman_active": false, "kinetic_energy": "P 80%, Hg 20%", "motion": "stretches Hg–P antisymmetrically"}, {"frequency_cm-1": 335, "symmetry": "A1g", "relative_intensity": null, "raman_active": true, "kinetic_energy": "P 100%", "motion": "stretches Hg–P symmetrically"}]}, "ground_state": {"method": "r²SCAN+rVV10", "program": "dft", "energy_above_hull_meV_per_atom": 0, "magnetic_order": "none"}, "notes_on_the_results": {"notes": ["The Born charges, as means over directions and each element's atoms, are 0.99 for K, 0.33 for Hg and −2.15 for P. A line's dipole needn't follow from the mean Born charges, since their principal values run from 0.68 to 1.41 for K, from −0.66 to 2.32 for Hg and from −3.25 to −1.60 for P."]}, "run_times": {"this_property": ["r²SCAN+rVV10 finite-difference Γ-point phonons with their ground state (7 atoms, 108 k-points): 19 s on 16 vCPUs (AMD EPYC).", "r²SCAN DFPT permittivity and Born charges with their ground state (7 atoms, 108 k-points, further k-points of its own for the field's response): 17 s on 16 vCPUs (AMD EPYC).", "Together these used 9.6 vCPU-minutes."]}}